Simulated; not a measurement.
{"formula": "LiAg(BF4)2", "space_group": "P-3m1", "property": "elastic stiffness", "method": {"name": "r²SCAN, from the stresses under strains of about 1% with the atoms relaxed, at 0 K", "program": "dft", "known_error": "In our tests of r²SCAN on semiconductors and insulators without moments, the bulk modulus was typically 6% from the measured one (167 crystals), and the shear modulus 4%, mostly too high (57)."}, "notes": ["The constants are the independent ones, in Voigt's notation, with x along a and y in the plane of a and b.", "The first three moduli are a polycrystal's, as Hill's means of Reuss's and Voigt's bounds, and they give the sound speeds and the Debye temperature. The hydrostatic bulk modulus is a single crystal's, in the limit of zero pressure. The minimum conductivity is Cahill's estimate of what vibrations alone would carry in the same solid fully disordered, at high temperature, and isn't the crystal's.", "An elastically stable crystal can still have unstable vibrations.", "The remaining notes are on the crystal's structure and ground state.", "r²SCAN puts Cu's and Ag's filled d levels too high, so such a compound's gap is typically 1 to 2 eV too narrow, and can close."], "values": {"bulk_modulus_GPa": 39.5, "shear_modulus_GPa": 16.6, "young_modulus_GPa": 43.7, "poisson_ratio": 0.32, "elastically_stable": true, "elastic_constants_GPa": {"C11": 74.6, "C12": 39.0, "C13": 24.4, "C33": 46.8, "C44": 15.5, "C14": -2.7}, "density_g_per_cm3": 3.35, "hydrostatic_bulk_modulus_GPa": 37.7, "bulk_modulus_bounds_GPa": [37.7, 41.3], "shear_modulus_bounds_GPa": [16.2, 17.0], "universal_anisotropy_index": 0.33, "bulk_over_shear_modulus": 2.38, "young_moduli_along_x_y_z_GPa": [49.8, 49.8, 36.3], "linear_compressibilities_along_x_y_z_per_TPa": [5.43, 5.43, 15.7], "longitudinal_sound_speed_km_per_s": 4.29, "transverse_sound_speed_km_per_s": 2.23, "mean_sound_speed_km_per_s": 2.49, "debye_temperature_K": 325, "minimum_lattice_thermal_conductivity_W_per_m_K": 0.93}, "structure": {"cell": {"a": 5.011, "c": 6.569}, "sites": [["Li", "1a", 0, 0, 0], ["Ag", "1b", 0, 0, 0.5], ["B", "2d", "1/3", "2/3", 0.2612], ["F", "2d", "1/3", "2/3", 0.473], ["F", "6i", 0.1809, 0.8191, 0.1897]], "relaxed_in": "r²SCAN", "starting_structure": "a calculated one from the Alexandria database"}, "ground_state": {"method": "r²SCAN", "program": "dft", "energy_above_hull_meV_per_atom": 4, "magnetic_order": "none"}, "run_times": {"this_property": ["r²SCAN relaxation in a fixed cell for the elastic constants, 4 runs (12 atoms, 144 k-points): from 6 s (5 steps) to 13 s (6 steps) on 16 vCPUs, summing to 35 s.", "r²SCAN relaxation in a fixed cell for the elastic constants (12 atoms, 144 k-points, 1 step): 4 s on 4 vCPUs (AMD EPYC).", "Together these used 9.6 vCPU-minutes."]}}